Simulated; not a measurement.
{"formula": "Tl2Pb2NpO6", "space_group": "C2/m", "property": "Mössbauer parameters", "of": {"nucleus": "237Np"}, "method": {"name": "r²SCAN", "program": "dft", "known_error": "In our tests its isomer shifts missed 6 measured ones by 6 mm/s on average, of a range of 92."}, "notes": ["The parameters are for atoms at rest. They are calculated with harder PAW data than usual. Velocities are for the γ ray of 59.54 keV. They are calculated without the U, on the structure and in the magnetic order that r²SCAN+U gave. The coupling is eQVzz, for the ground level's tabulated quadrupole moment Q of +3886 mb (Stone, IAEA, INDC(NDS)-0833, 2021).", "The isomer shift is against NpAl₂, from the density at the nucleus by a straight line that is fitted to the measured shifts of 6 sites. So few sites, of which only one is in a metal, make the known error itself unsure. The one of Np(VI) was missed by 16 mm/s when it was left out of the fit. We haven't compared this nucleus's calculated couplings with measured ones.", "Spin–orbit coupling is left out, which can move the gradients at and beside Tl, Pb and Np. In our tests it moved some heavy elements' by next to nothing, and Bi's in Bi₂Se₃ by over half.", "The gradients are those of the magnetic state, whose order, uneven filling of the orbitals or slight distortion can give a site a gradient or an asymmetry that the structure's symmetry forbids.", "The line was fitted to shifts from −57 to +35 mm/s, so one outside that range may be further off.", "The remaining notes are on the crystal's structure and ground state.", "The ground state's moments on neptunium are the spins alone, without the orbital moments that spin–orbit coupling brings. The real moments on neptunium, and their order, may be quite different, or they may vanish.", "With spin–orbit coupling a gap in r²SCAN+U is usually too narrow, so it needn't be nearer the real one than the gap without.", "r²SCAN+U can choose the wrong magnetic order, or give one to a crystal that really has none."], "caution": "The crystal's structure or ground state is in some doubt; see the notes after the results.", "values": {"sites": {"Np": {"isomer_shift_mm_per_s": -61, "quadrupole_coupling_mm_per_s": null}}}, "structure": {"cell": {"a": 6.699, "b": 10.413, "c": 6.594, "beta": 104.4}, "sites": [["Tl", "4g", 0, 0.178, 0], ["Pb", "4h", 0, 0.3308, 0.5], ["Np", "2c", 0, 0, 0.5], ["O", "4i", 0.159, 0, 0.2814], ["O", "8j", 0.1864, 0.1525, 0.6596]], "relaxed_in": "r²SCAN+U (U = 1 eV on Np)", "starting_structure": "a calculated one from the Alexandria database"}, "ground_state": {"method": "r²SCAN+U", "program": "dft", "energy_above_hull_meV_per_atom": 71, "magnetic_order": "ferromagnetic", "kind_of_order_is_decided_in_this_method": false}, "notes_on_the_results": {"notes": ["At Np the calculation gives a quadrupole coupling eQVzz of −75.86 mm/s, from Vzz = −38.8 along b and η = 0.33, with Vzz in 10²¹ V/m².", "No quadrupole coupling is given as a value, since the f shell may be partly filled, and this calculation can't be relied on for which of its orbitals are filled.", "No hyperfine field is given, since at Np it usually comes mostly from the 5f electrons' orbital moment, which needs spin–orbit coupling.", "The remaining notes are on the crystal's structure and ground state.", "The magnetic order is undecided, since the lowest states are too close to rank with confidence.", "The gap depends on the order: in r²SCAN+U and on the same k-points, another state, with opposed spins and no net moment, has a gap that is 0.13 eV wider.", "The electrons with a U may settle in several states, and this is the lowest that a search found in this cell."]}, "run_times": {"this_property": ["r²SCAN single point (11 atoms, 45 k-points, spin-polarised): 40 s on 4 vCPUs (Intel Xeon).", "r²SCAN single point (11 atoms, 192 k-points, spin-polarised): 32 s on 16 vCPUs (Intel Xeon).", "r²SCAN single point with electric field gradients (11 atoms, 192 k-points, spin-polarised, 800 eV cutoff): 42 s on 16 vCPUs (Intel Xeon).", "Together these used 22 vCPU-minutes."]}}